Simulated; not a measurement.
{"formula": "Sr3CaNi2", "space_group": "C2/m", "property": "electric field gradients and quadrupole couplings", "method": {"name": "r²SCAN+rVV10", "program": "our DFT code", "known_error": "In our tests on 74 crystals, none a known magnet or with a U, 83 quadrupole couplings lay typically 10% from the measured ones, but small ones can be far off, and in four salts with nearly degenerate d orbitals Fe's Mössbauer splittings were mostly 1.6 to 3 times too large."}, "notes": ["The gradients are for atoms at rest. Vzz is the tensor's principal value of largest size. A coupling is the size of eQVzz/h, for the isotope's tabulated quadrupole moment Q (Stone, IAEA, INDC(NDS)-0833, 2021). A site's number counts its element's sites in the structure's order."], "caution": "Some of these results are doubtful; see the notes after them.", "structure": {"cell": {"a": 18.445, "b": 4.116, "c": 12.957, "beta": 123.25}, "sites": [["Sr", "4i", 0.0883, 0, 0.4397], ["Sr", "4i", 0.0893, 0, 0.9496], ["Sr", "4i", 0.3349, 0, 0.2431], ["Ca", "4i", 0.3338, 0, 0.7312], ["Ni", "4i", 0.2598, 0, 0.4701], ["Ni", "4i", 0.2597, 0, 0.9711]], "relaxed_in": "r²SCAN+rVV10", "starting_structure": "a calculated one from the Alexandria database"}, "values": {"sites": {"Sr1": {"Vzz_1e21_V_per_m2": -5.5, "asymmetry": 0.5, "isotope": "87Sr", "quadrupole_coupling_size_MHz": 40.6, "highest_NQR_line_MHz": 6.62}, "Sr2": {"Vzz_1e21_V_per_m2": -4.84, "asymmetry": 0.67, "isotope": "87Sr", "quadrupole_coupling_size_MHz": 35.7, "highest_NQR_line_MHz": 5.73}, "Sr3": {"Vzz_1e21_V_per_m2": -3.99, "asymmetry": 0.52, "isotope": "87Sr", "quadrupole_coupling_size_MHz": 29.4, "highest_NQR_line_MHz": 4.8}, "Ca": {"Vzz_1e21_V_per_m2": 2.11, "asymmetry": 0.99, "isotope": "43Ca", "quadrupole_coupling_size_MHz": 2.08, "highest_NQR_line_MHz": 0.399}, "Ni1": {"Vzz_1e21_V_per_m2": -1.43, "asymmetry": 0.51, "isotope": "61Ni", "quadrupole_coupling_size_MHz": 5.62, "highest_NQR_line_MHz": 2.93}, "Ni2": {"Vzz_1e21_V_per_m2": -1.77, "asymmetry": 0.41, "isotope": "61Ni", "quadrupole_coupling_size_MHz": 6.95, "highest_NQR_line_MHz": 3.57}}}, "ground_state": {"method": "r²SCAN+rVV10", "program": "our DFT code", "energy_above_hull_meV_per_atom": 62, "magnetic_order": "ferrimagnetic", "kind_of_order_is_decided_in_this_method": false}, "notes_on_the_results": {"notes": ["The gradient at Ni1 and Ni2 is less sure than the known error says. In our repeats of gradients over 0.3 × 10²¹ V/m² that passed our other checks, our DFT code's and VASP's sizes differed by over a quarter at 17 of 48 sites of Ni and 12 of 44 of Ir, against 4% of all others.", "At Sr1, Sr2, Sr3, Ni1 and Ni2, a coarser mesh of k-points may change the gradient by up to a quarter, or by 0.04 × 10²¹ V/m² where it is small.", "The gradients are those of the magnetic state, whose order, uneven filling of the orbitals or slight distortion can give a site a gradient or an asymmetry that the structure's symmetry forbids. Where it makes a site's atoms differ, the largest is given. Vzz runs from −5.50 to −5.24 at Sr1, from −4.84 to −4.51 at Sr2, from −3.99 to −3.27 at Sr3 and from −1.43 to −1.11 at Ni1. An NQR line leaves out the hyperfine field of that order, which would split it.", "Where the asymmetry is near 1, Vzz's sign and axis say little.", "The remaining notes are on the crystal's structure and ground state.", "DFT often gives a metal weak moments that the real one lacks, so this one's may not be real.", "In its magnetic order, a distortion shifts atoms by up to 0.01 Å, which is averaged out in the structure that is given."]}, "run_times": {"this_property": ["Our DFT code, r²SCAN+rVV10 single point with electric field gradients, with its SCF unconverged, 4 runs (24 atoms, spin-polarised): from 13 min (120 k-points) to 39 min (240 k-points) on 16 vCPUs (AMD EPYC), summing to 97 min.", "Our DFT code, r²SCAN+rVV10 single point with electric field gradients, 2 runs (24 atoms, spin-polarised): 37 min (120 k-points) and 62 min (240 k-points) on 32 vCPUs.", "Together these used 79 vCPU-hours."]}}